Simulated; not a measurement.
{"formula": "Sr5Ca3Si4", "space_group": "Pm", "property": "band gap", "method": {"name": "HSE06, without phonons or spin–orbit coupling, but for the values that name the coupling", "program": "dft"}, "values": {"band_gap_eV": 0.84, "gap_type": "direct", "valence_top_at": "Γ", "conduction_bottom_at": "Γ", "least_direct_gap_eV": 0.84, "band_gap_with_spin_orbit_eV": 0.84}, "structure": {"cell": {"a": 8.112, "b": 4.983, "c": 9.218, "beta": 90.7}, "sites": [["Sr", "1a", 0, 0, 0], ["Sr", "1a", 0.1273, 0, 0.3999], ["Sr", "1a", 0.4943, 0, 0.1363], ["Sr", "1b", 0.4601, 0.5, 0.4981], ["Sr", "1b", 0.9493, 0.5, 0.649], ["Ca", "1a", 0.62, 0, 0.7482], ["Ca", "1b", 0.329, 0.5, 0.894], ["Ca", "1b", 0.8246, 0.5, 0.244], ["Si", "1a", 0.2434, 0, 0.7261], ["Si", "1a", 0.7327, 0, 0.4264], ["Si", "1b", 0.2084, 0.5, 0.2074], ["Si", "1b", 0.7077, 0.5, 0.9245]], "relaxed_in": "r²SCAN", "starting_structure": "a calculated one from the Materials Project"}, "ground_state": {"method": "r²SCAN", "program": "dft", "energy_above_hull_meV_per_atom": 4, "band_gap_eV": 0.67, "magnetic_order": "none"}, "notes_on_the_results": {"notes": ["Spin–orbit coupling doesn't change the gap in r²SCAN on this structure, and so is taken not to change HSE06's."], "on_the_method": {"known_error": "In our tests on 27 semiconductors to which it gave under 1 eV, HSE06 missed the measured gap by 0.2 eV on average."}}, "run_times": {"this_property": ["HSE06 single point with band energies (12 atoms, 48 k-points, bands at 5 k-points): 60 s on 16 vCPUs (AMD EPYC).", "r²SCAN+SOC single point with band energies (12 atoms, 48 k-points, with a search for the band edges over many further k-points): 60 s on 16 vCPUs (AMD EPYC).", "Together these used 32 vCPU-minutes.", "Of these, the runs added for a study of the band edges with spin–orbit coupling (methods run: r²SCAN+SOC) used 16 vCPU-minutes.", "A calculation may also rest on runs that weren't added for it."]}}